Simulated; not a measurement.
{"formula": "RbKVSeS2", "space_group": "C2/m", "property": "spin–orbit splittings at the band edges", "method": {"name": "r²SCAN with spin–orbit coupling", "program": "dft", "known_error": "In our tests on 11 semiconductors with no atom heavier than tellurium, r²SCAN's split-off energies were typically 5% under the measured ones (in Carrier and Wei, arXiv:cond-mat/0403409), while its gaps are usually too narrow, and its spin splittings have had only one test against measurement (Sakano et al., arXiv:1205.3005)."}, "notes": ["The bands, and so the gap, were made self-consistent with spin–orbit coupling, with no atom moved.", "The crystal has an inversion, which with time reversal keeps every level twofold, so no band's spins are split.", "Coordinates of k are in the reciprocal axes of the conventional cell."], "caution": "The crystal's structure or ground state is in some doubt; see the notes after the results.", "structure": {"cell": {"a": 13.327, "b": 6.904, "c": 9.602, "beta": 127.22}, "sites": [["Rb", "4i", 0.2008, 0, 0.8114], ["K", "4i", 0.4119, 0, 0.6485], ["V", "4i", 0.1084, 0, 0.169], ["Se", "4i", 0.3061, 0, 0.2404], ["S", "4g", 0, 0.254, 0], ["S", "4i", 0.1112, 0, 0.3939]], "relaxed_in": "r²SCAN+rVV10", "starting_structure": "a calculated one from the Open Quantum Materials Database"}, "values": {"r²SCAN_gap_without_the_coupling_eV": 0.85, "r²SCAN_gap_with_the_coupling_eV": 0.85, "valence_top_at": "zone-boundary point k = (0.5, 0.5, −0.5)", "conduction_bottom_at": "Γ", "valence_spin_splitting_meV": 0, "valence_spin_splitting_coefficient_α_eV_Å": 0, "conduction_spin_splitting_meV": 0, "conduction_spin_splitting_coefficient_α_eV_Å": 0}, "ground_state": {"method": "r²SCAN+rVV10", "program": "dft", "energy_above_hull_meV_per_atom": 3, "magnetic_order": "none"}, "notes_on_the_results": {"notes": ["Without the coupling, neither edge is a threefold level that lies clear of the other bands, so no split-off energy is given.", "The remaining notes are on the crystal's structure and ground state.", "The crystal's relaxation began in space group P-1 with 12 atoms in the primitive cell, and ended within 0.03 Å of the higher symmetry of space group C2/m.", "At its size, the gap in r²SCAN+rVV10 is typically 20 to 40% too narrow, by our tests, and can be under half the real one."]}, "run_times": {"this_property": ["r²SCAN single point (12 atoms, 36 k-points): 19 s on 4 vCPUs (Intel Xeon).", "r²SCAN single point (12 atoms, 120 k-points): 19 s on 16 vCPUs (Intel Xeon).", "r²SCAN single point with band energies, 2 runs (12 atoms, 80 k-points): 9 s (bands at 53 k-points) and 21 s (bands at 202 k-points) on 16 vCPUs.", "r²SCAN+SOC single point with band energies (12 atoms, 48 k-points, with a search for the band edges over many further k-points): 38 s on 16 vCPUs (Intel Xeon).", "Together these used 24 vCPU-minutes."]}}